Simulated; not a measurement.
{"formula": "SrNiSn3", "space_group": "I4mm", "property": "Bader charges", "method": {"name": "r²SCAN, with Bader's analysis of the density", "program": "our DFT code", "known_error": "In our tests on over 100 crystals, our DFT code's and VASP's mean charges of an element differed by 0.01 e in the median, and by about 0.3 e at most, in perchlorates, where our DFT code's match a calculation with all the electrons."}, "notes": ["Sites are numbered by element in the order of the structure's list, and are given only where an element's atoms differ by 0.05 e or more.", "A Bader charge is not an oxidation state: in a salt it's usually smaller, and in an alloy it also counts how the atoms share the space.", "Our own script averages the atoms' charges, and gives any maximum of the density on a bond between two like atoms of a non-metal or metalloid to those atoms.", "Electrons between the atoms, as in an electride, count as an atom's unless the density has a maximum there.", "The values leave out spin–orbit coupling."], "structure": {"cell": {"a": 4.74, "c": 10.917}, "sites": [["Sr", "2a", 0, 0, 0], ["Ni", "2a", 0, 0, 0.3406], ["Sn", "2a", 0, 0, 0.5687], ["Sn", "4b", 0, 0.5, 0.2497]], "relaxed_in": "r²SCAN", "starting_structure": "a measured one from the Crystallography Open Database"}, "values": {"mean_charges_e": {"Sr": 1.38, "Ni": -0.57, "Sn": -0.27}, "charges_of_unlike_sites_e": {"Sn1": -0.49, "Sn2": -0.16}, "mean_basin_volumes_Å3": {"Sr": 20.0, "Ni": 17.8, "Sn": 28.3}}, "ground_state": {"method": "r²SCAN", "program": "our DFT code", "energy_above_hull_meV_per_atom": 7, "magnetic_order": "none"}, "run_times": {"this_property": ["Our DFT code, r²SCAN single point with Bader charges (5 atoms, 864 k-points): 24 s on 4 vCPUs (AMD EPYC)."]}}